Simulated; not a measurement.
{"formula": "Mg2MnPt3", "space_group": "Cmmm", "property": "magnetic ground state among collinear orders", "method": {"name": "r²SCAN", "program": "dft", "known_error": "On metals of V to Ni other than oxides and halides in our tests, it told rightly whether a magnet has a net moment or is an antiferromagnet in 82 of 96, made strong magnets' net moments 14% too large on average, and gave moments to 13 of 22 that have no magnetic order. Its competing phases and elements may have used any of our builds. Put on one zero, their energies agreed within 0.13 meV per atom in nine of ten, but about one magnetic run in fifty ended in another state."}, "notes": ["The moments are spins alone, and a site's is that within a sphere whose radius is about 0.4 of its atom's shortest bond.", "A label such as Pt1 counts that element's sites, in the structure's order.", "The values with spin–orbit coupling rest on a further run, with no atom moved and the spins started along c. All the others leave it out.", "Plain r²SCAN's moments in the antiferromagnetic metals that we tested were about right where the measured ones are large, but 1 to 2 μB too high where those are about 2 μB or less. Plain r²SCAN also gives moments, small or large, to many metals that have no magnetic order."], "caution": "Some of these results are doubtful; see the notes after them.", "structure": {"cell": {"a": 4.15, "b": 12.466, "c": 7.077}, "sites": [["Mg", "2a", 0, 0, 0], ["Mg", "2d", 0, 0, 0.5], ["Mg", "4i", 0, 0.3336, 0], ["Mn", "4j", 0, 0.3308, 0.5], ["Pt", "4l", 0, 0.5, 0.2539], ["Pt", "8n", 0, 0.1674, 0.2531]], "relaxed_in": "r²SCAN", "starting_structure": "a calculated one from the Alexandria database"}, "values": {"magnetic_order": "antiferromagnetic", "kind_of_order_is_decided_in_this_method": true, "net_moment_μB_per_formula_unit": 0.0, "site_moments_μB": {"Mn": [4.07, -4.07], "Pt1": [0.09, -0.09], "Pt2": [0.04, -0.04]}, "with_spin_orbit": {"sizes_of_spin_moments_μB": {"Mn": 4.06}}, "without_it_on_the_same_k_points": {"sizes_of_spin_moments_μB": {"Mn": 4.07}}, "list_of_orders": [{"order": "the ground state's order (spins opposed in all of the Mn–Mn pairs at 2.97 Å, none at 4.17 Å and none at 6.97 Å)", "energy_meV_per_magnetic_atom": -52}, {"order": "spins opposed in all of the Mn–Mn pairs at 2.97 Å, all at 4.17 Å and none at 6.97 Å", "energy_meV_per_magnetic_atom": -37}, {"order": "spins opposed in all of the Mn–Mn pairs at 2.97 Å, all at 4.17 Å and all at 6.97 Å", "energy_meV_per_magnetic_atom": -26}, {"order": "spins opposed in half of the Mn–Mn pairs at 2.97 Å, none at 4.17 Å and all at 6.97 Å", "energy_meV_per_magnetic_atom": -23}, {"order": "parallel spins", "energy_meV_per_magnetic_atom": 0}]}, "ground_state": {"method": "r²SCAN", "program": "dft", "energy_above_hull_meV_per_atom": 18}, "notes_on_the_results": {"notes": ["By their coarse meshes of k-points, the list's energies can be several meV off.", "Spins are opposed in all of the Mn–Mn pairs at 2.89 Å and in none at 4.15 Å. The spins form alternating (100) layers, 2.1 Å apart.", "This is the lowest state found from 12 collinear starts. The list's distances and energies, per Mn, are from rougher runs with fewer k-points, on the structure relaxed from parallel spins. With the two compared states relaxed and with the full k-points, this state lies 66 meV per Mn below parallel spins. The list leaves out further states, from −15.1 up."]}}